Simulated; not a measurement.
{"formula": "Ca2Co", "space_group": "I4/mmm", "property": "magnetic ordering temperature, exchange couplings and magnons", "method": {"name": "r²SCAN linear response, with a classical Monte Carlo", "program": "The DFT code and UppASD 6.0.2"}, "notes": ["The spins are turned slightly, with all the electrons free to relax, and the energy is mapped on E = −Σ J e·e over pairs of unit vectors, so a positive J favours parallel spins.", "The Curie–Weiss temperature is much rougher than an ordering temperature, and can have the wrong sign where couplings compete.", "A coupling's neighbours are the number of such pairs that an atom of its first site has, on average.", "The remaining notes are on the crystal's structure and ground state.", "r²SCAN puts the magnetic metals Cr, Fe and Co too low in energy beside many of their compounds, so one that has been made can seem unstable, most of all where that element is among its competing phases.", "r²SCAN can give a metal moments that are too large, or that the real one lacks, and can choose the wrong order."], "caution": "Some of these results are doubtful; see the notes after them.", "structure": {"cell": {"a": 3.624, "c": 12.796}, "sites": [["Ca", "4e", 0, 0, 0.372], ["Co", "2a", 0, 0, 0]], "relaxed_in": "r²SCAN", "starting_structure": "a guess, made by putting other elements into a structure that a learned potential had relaxed, and scaling its cell"}, "values": {"neel_temperature_K": 476, "mean_field_temperature_K": 540, "curie_weiss_temperature_K": 165, "model_keeps_the_order": true, "magnon_bandwidth_meV": 363, "fastest_magnon_speed_km_per_s": 100, "mean_spins_with_what_they_induce_μB": {"Co": 1.0}, "chief_couplings": [{"pair": "Co–Co", "distance_Å": 3.62, "neighbours": 4, "spins": "parallel", "J_meV": 14.4}, {"pair": "Co–Co", "distance_Å": 5.12, "neighbours": 4, "spins": "parallel", "J_meV": 0.8}, {"pair": "Co–Co", "distance_Å": 6.89, "neighbours": 8, "spins": "opposed", "J_meV": -2.5}, {"pair": "Co–Co", "distance_Å": 7.25, "neighbours": 4, "spins": "parallel", "J_meV": 6.1}, {"pair": "Co–Co", "distance_Å": 8.59, "neighbours": 16, "spins": "opposed", "J_meV": -1.0}, {"pair": "Co–Co", "distance_Å": 10.87, "neighbours": 4, "spins": "parallel", "J_meV": 1.5}, {"pair": "Co–Co", "distance_Å": 11.24, "neighbours": 16, "spins": "opposed", "J_meV": -0.42}]}, "ground_state": {"method": "r²SCAN", "program": "dft", "energy_above_hull_meV_per_atom": 260, "magnetic_order": "antiferromagnetic"}, "notes_on_the_results": {"notes": ["With all its spins parallel, the crystal lies 106 meV per spin above this order in r²SCAN, which is far more than in the model. So its spins don't follow the model, and none of these values can be relied on.", "In this calculation it is a metal. The moment on Ca (0.40 μB) counts as induced, and not as a spin. Induced moments are by Hirshfeld's partitioning.", "All of one atom's couplings add up to: Co +140 meV. In such a sum each counts as positive where it favours this order. The model fades them out between 12 and 24 Å, and each sum is of the faded ones, though the chief couplings are given whole. In the model, parallel spins lie 48 meV per spin above this order, with the structure held.", "In the model this order is stable against every small turn, so no spiral, canting or other order lies lower.", "Moments this small change their size as they turn, which the model leaves out, so the temperatures may be wrong by a factor of two or more.", "The magnons are from linear spin-wave theory without anisotropy. The higher magnons would be broadened by the electrons' spin flips. The model holds these small moments at a fixed size, so its magnons may be far off.", "The response is on a k-mesh of 648 points, with a smearing of 0.1 eV.", "A metal's distant couplings converge slowly. In our test on 142 metals of up to 16 atoms, by the force theorem, a k-mesh 1.5 times as fine, with the couplings faded out by 36 Å, changed the mean-field temperature by a median 1%. It changed those stiffnesses and magnon speeds that we would give as values by a median 3%, and one in ten by over 14%, and it reversed the order's stability against small turns in 9 of the metals.", "The remaining notes are on the crystal's structure and ground state.", "Another structure of this formula, one from OQMD in space group C2/m, lies 155 meV per atom below the crystal."]}, "run_times": {"this_property": ["r²SCAN single point (6 atoms, 128 k-points, spin-polarised, light settings): 7 s on 4 vCPUs (Intel Xeon).", "r²SCAN single point with exchange couplings (6 atoms, 648 k-points, spin-polarised): 14 min on 8 vCPUs (Intel Xeon).", "UppASD, classical Heisenberg Monte Carlo temperature scan with the model's ground state and spin waves (2 spins and 682 couplings per cell, supercells of some thousands of spins): 3.9 min on 2 vCPUs (AMD EPYC).", "Together these used 2.0 vCPU-hours."]}}